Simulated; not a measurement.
{"formula": "AgGaP2S6", "space_group": "C2", "property": "Pockels effect", "method": {"name": "r²SCAN perturbation theory for χ⁽²⁾, the Raman tensors and the Born charges, and r²SCAN+rVV10 finite displacements for the vibrations at Γ, in a clamped cell at 0 K and at low optical frequency", "program": "The DFT code, with our own scripts for combining those by Veithen, Gonze and Ghosez's formula", "known_error": "In our tests on three crystals whose gaps in r²SCAN are under 1.5 eV, CdSe's r was 0.9 times the measured one, GaAs's 1.4 times, and CuCl's had the wrong sign."}, "notes": ["r is in Voigt's notation, with x along a, y along b and z normal to both. Symmetry gives the entries that aren't listed, and all change sign in the inverted crystal.", "Each largest value is over all polarisations of the light and directions of the field. The field's sense, which isn't given, is the one that makes r positive, and its parts' signs follow that.", "A field E changes the refractive index n by −n³rE/2.", "The electrons' and the ions' parts are given for the six largest entries only.", "The remaining notes are on the crystal's structure and ground state.", "r²SCAN+rVV10 puts Cu's and Ag's filled d levels too high, so such a compound's gap is typically 0.6 to 1.1 eV too narrow, and can close."], "values": {"largest_r_pm_per_V": 0.72, "largest_n3r_pm_per_V": 15.1, "largest_n3r_over_the_permittivity_along_the_field_pm_per_V": 1.02, "of_the_largest_r": {"light_polarised": "along b", "field": "along b", "electrons_part_pm_per_V": 0.61, "ions_part_pm_per_V": 0.11, "clamped_permittivity_along_the_field": 16.1, "vibrations_that_give_most": [{"frequency_cm-1": 139, "part_pm_per_V": -0.71, "kinetic_energy": "65% on Ga and 32% on S"}, {"frequency_cm-1": 97, "part_pm_per_V": 0.61, "kinetic_energy": "74% on S and 13% on Ag"}, {"frequency_cm-1": 275, "part_pm_per_V": 0.31, "kinetic_energy": "84% on S and 15% on P"}]}, "of_the_largest_n3r_over_the_permittivity": {"light_polarised": "at θ = 84° from z and φ = 96° from x", "field": "at θ = 41° from z and φ = −101° from x", "refractive_index": 2.747, "r_pm_per_V": 0.49, "electrons_part_pm_per_V": 0.41, "ions_part_pm_per_V": 0.08, "clamped_permittivity_along_the_field": 9.93, "vibrations_that_give_most": [{"frequency_cm-1": 139, "part_pm_per_V": -0.44, "kinetic_energy": "65% on Ga and 32% on S"}, {"frequency_cm-1": 97, "part_pm_per_V": 0.38, "kinetic_energy": "74% on S and 13% on Ag"}]}, "r_pm_per_V": {"r22": 0.72, "r61": -0.44, "r12": -0.39, "r32": 0.31, "r41": 0.24, "r52": -0.14, "r43": -0.05, "r63": 0.02}, "electrons_parts_pm_per_V": {"r22": 0.61, "r61": -0.33, "r12": -0.33, "r32": -0.13, "r41": 0.03, "r52": 0.02}, "ions_parts_pm_per_V": {"r22": 0.11, "r61": -0.11, "r12": -0.06, "r32": 0.44, "r41": 0.21, "r52": -0.17}, "refractive_indices_for_light_polarised": {"at θ = 1° from z and φ = 0° from x": 2.126, "along a": 2.755, "along b": 2.756}}, "structure": {"cell": {"a": 6.043, "b": 10.476, "c": 6.781, "beta": 106.72}, "sites": [["Ag", "2a", 0, 0, 0], ["Ga", "2a", 0, 0.6658, 0], ["P", "4c", 0.0554, 0.3333, 0.1706], ["S", "4c", 0.2174, 0.5035, 0.2537], ["S", "4c", 0.2316, 0.6796, 0.7493], ["S", "4c", 0.2431, 0.3163, 0.7492]], "relaxed_in": "r²SCAN+rVV10", "starting_structure": "a calculated one, made by putting other elements into a structure from the Materials Project or the Crystallography Open Database and relaxing it with the learned potential PET-OMat"}, "ground_state": {"method": "r²SCAN+rVV10", "program": "dft", "energy_above_hull_meV_per_atom": 18, "magnetic_order": "none"}, "notes_on_the_results": {"notes": ["The electrons' response keeps r²SCAN's own gap, which is about 1.3 eV on its k-mesh, though a mesh can miss the band edges. The cell is clamped, as above its acoustic resonances, so the part that a piezoelectric strain adds is left out.", "The product n³r is largest for about the same light and field as r.", "The remaining notes are on the crystal's structure and ground state.", "The crystal lies 18 meV per atom above another structure of this formula, one built by analogy with a form of AgGaP₂Se₆, in space group Pbca."]}, "run_times": {"this_property": ["r²SCAN DFPT Raman tensors and χ⁽²⁾ with their ground state (10 atoms, 4×4×4 k-mesh, 180-point k-mesh for the density and further k-points of its own for the field's response): 5.8 min on 16 vCPUs (Intel Xeon).", "r²SCAN+rVV10 finite-difference Γ-point phonons with their ground state (10 atoms, 80 k-points): 90 s on 16 vCPUs (Intel Xeon).", "r²SCAN DFPT permittivity and Born charges with their ground state (10 atoms, 80 k-points, further k-points of its own for the field's response): 40 s on 16 vCPUs (Intel Xeon).", "Together these used 2.1 vCPU-hours."]}}